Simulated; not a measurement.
{"formula": "MgZn4S5", "space_group": "P3m1", "property": "point defect", "of": {"defect": "Mg on Zn's site", "site": ["Zn", "1b", "1/3", "2/3", 0.1022]}, "method": {"name": "HSE06 supercell at one k-point, with the atoms held where r²SCAN left them after a search in PBEsol, and corrected for its size", "program": "VASP 6.6.1, with our DFT code for the band gap and the permittivities, and pydefect 0.10.1 for the correction", "known_error": "This sort of defect wasn't checked systematically, but donors' levels deeper than 0.1 eV were 0.3 eV from measured ones on average, and anion vacancies' 0.5 eV."}, "notes": ["VASP then ran HSE06 on one of the defect's structures and on the perfect cell, with the atoms held. Those are the states that were stable in r²SCAN or might become so, and the hybrid hasn't tested any other charge. The valence-band top is the perfect cell's highest level, moved by r²SCAN's step from its k-point to the true top, and the gap of 3.5 eV is HSE06's by our DFT code.", "An electron that might trap itself beside it wasn't sought. Only the nearest neighbours are listed, so longer bonds may be left out.", "The remaining notes are on the crystal's structure and ground state.", "The gap in r²SCAN is typically 20 to 30% too narrow, by our tests."], "caution": "Some of these results are doubtful; see the notes after them.", "values": {"host_band_gap_eV": 3.45, "stable_charges": [0], "transition_levels": []}, "structure": {"cell": {"a": 3.844, "c": 31.549}, "sites": [["Mg", "1a", 0, 0, 0], ["Mg", "1a", 0, 0, 0.2048], ["Zn", "1a", 0, 0, 0.4055], ["Zn", "1a", 0, 0, 0.6023], ["Zn", "1a", 0, 0, 0.7991], ["Zn", "1b", "1/3", "2/3", 0.1022], ["Zn", "1b", "1/3", "2/3", 0.3071], ["Zn", "1b", "1/3", "2/3", 0.5039], ["Zn", "1b", "1/3", "2/3", 0.7007], ["Zn", "1b", "1/3", "2/3", 0.8974], ["S", "1a", 0, 0, 0.1269], ["S", "1a", 0, 0, 0.3313], ["S", "1a", 0, 0, 0.5281], ["S", "1a", 0, 0, 0.725], ["S", "1a", 0, 0, 0.9221], ["S", "1b", "1/3", "2/3", 0.0283], ["S", "1b", "1/3", "2/3", 0.2331], ["S", "1b", "1/3", "2/3", 0.4297], ["S", "1b", "1/3", "2/3", 0.6266], ["S", "1b", "1/3", "2/3", 0.8233]], "relaxed_in": "r²SCAN", "starting_structure": "a calculated one from the Alexandria database"}, "ground_state": {"method": "r²SCAN", "program": "our DFT code", "energy_above_hull_meV_per_atom": 18, "magnetic_order": "none"}, "notes_on_the_results": {"notes": ["Charges from +2 to −2 were calculated, in a supercell of 180 atoms whose images lie 11.5 Å apart. There, at one mean-value k-point, away from Γ, VASP relaxed 17 defect structures with PBEsol, and then, with r²SCAN, the best at each charge that the defect held. A relaxation stops, often at its first step in the second functional, once it is predicted to gain under 4 meV more in the first or 8 meV in the second, and that gain is counted. One that runs out of steps may have up to 50 meV left. The size correction (after Kumagai and Oba) uses a static permittivity of 8.0 to 8.2 by axis. Of three sites it is on the one that is lowest at a charge of 0, by 0.05 and 0.05 eV in PBEsol. Its other charges were started only there, and on another site its levels may differ. Of the eight sites that Zn has, only three were calculated.", "The defect is neutral at every Fermi level, with no level found in the gap. No positive state was found to be stable in the gap. No negative state was found to be stable in the gap.", "Counting from the valence-band top, the study from r²SCAN's energies, in the same gap, has no level in the gap.", "At a charge of 0, it has 4 S at 2.44 Å, where Zn had 4 S at 2.35 Å.", "HSE06 often makes so wide a gap too narrow, by a few tenths of an eV or, in the widest, by over 2 eV, so levels may lie further from one edge or both than is given, and one just inside the true gap may be missed."]}, "run_times": {"this_property": ["Our DFT code, r²SCAN single point (20 atoms, 36 k-points): 17 s on 4 vCPUs (AMD EPYC).", "Our DFT code, HSE06 single point (20 atoms, 36 k-points): 94 s on 16 vCPUs (AMD EPYC).", "Our DFT code, r²SCAN single point with band energies (20 atoms, 64 k-points, bands at 4 k-points): 37 s on 4 vCPUs (AMD EPYC).", "Our DFT code, r²SCAN DFPT Γ-point phonons, permittivity and Born charges with their ground state (20 atoms, 49 k-points, further k-points of its own for the field's response): 2.1 min on 16 vCPUs (AMD EPYC).", "pydefect, finite-size charge corrections, 13 runs: 3 to 12 s each on 4 vCPUs (AMD EPYC), summing to 52 s.", "Its runs, timed or not, include those on the perfect crystal, and the semilocal search for the defect's structures."]}}